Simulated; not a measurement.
{"formula": "La2Ni4AlSn3", "space_group": "P-4m2", "property": "Bader charges", "method": {"name": "r²SCAN, with Bader's analysis of the density", "program": "our DFT code", "known_error": "In our tests on over 100 crystals, our DFT code's and VASP's mean charges of an element differed by 0.01 e in the median, and by about 0.3 e at most, in perchlorates, where our DFT code's match a calculation with all the electrons."}, "notes": ["Sites are numbered by element in the order of the structure's list, and are given only where an element's atoms differ by 0.05 e or more.", "A Bader charge is not an oxidation state: in a salt it's usually smaller, and in an alloy it also counts how the atoms share the space.", "Our own script averages the atoms' charges, and gives any maximum of the density on a bond between two like atoms of a non-metal or metalloid to those atoms.", "Electrons between the atoms, as in an electride, count as an atom's unless the density has a maximum there.", "The values leave out spin–orbit coupling."], "values": {"mean_charges_e": {"La": 1.52, "Ni": -0.84, "Al": 1.05, "Sn": -0.24}, "charges_of_unlike_sites_e": {"Ni1": -0.49, "Ni2": -0.48, "Ni3": -1.2}, "mean_basin_volumes_Å3": {"La": 22.1, "Ni": 18.0, "Al": 12.4, "Sn": 22.8}}, "structure": {"cell": {"a": 4.389, "c": 10.207}, "sites": [["La", "2g", 0, 0.5, 0.2469], ["Ni", "1a", 0, 0, 0], ["Ni", "1b", 0.5, 0.5, 0], ["Ni", "2g", 0, 0.5, 0.6243], ["Al", "1c", 0.5, 0.5, 0.5], ["Sn", "1d", 0, 0, 0.5], ["Sn", "2g", 0, 0.5, 0.8736]], "relaxed_in": "r²SCAN", "starting_structure": "a calculated one from the Alexandria database"}, "ground_state": {"method": "r²SCAN", "program": "our DFT code", "energy_above_hull_meV_per_atom": 63, "magnetic_order": "none"}, "run_times": {"this_property": ["Our DFT code, r²SCAN single point with Bader charges (10 atoms, 432 k-points): 52 s on 4 vCPUs (AMD EPYC)."]}}